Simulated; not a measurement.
{"capacitor": "A film of polar (Pca2₁) ZrO₂ (111), 6 cation planes thick, at the polar bulk's lattice, between N-ended VN(111) electrodes", "model": "It's a periodic stack at 0 K, which starts as one domain with abrupt, coherent interfaces, though the search may move their outermost anions. One slab of the electrode joins the film's top to the next image's bottom, which shorts the capacitor. The cell's area is 45.7 Å², each plane has 4 of the film's cations, and the electrodes are strained onto it. Unless a change is named, the film starts stoichiometric, with each face ending in a whole plane of O, one for each outermost cation. Its polar axis is at about 55° to its normal. Polarisation is counted from the cubic fluorite's, with every O kept between its two planes of cations.", "method": "Plane-wave PAW DFT in VASP 6.6.1 at 520 eV, with 4 irreducible k-points, Gaussian smearing of 0.15 eV and no spin. For each face the learned potential PET-MAD proposed structures, from a basin-hopping search of the registry and the outermost atoms' places, at one orientation of the electrode. Where it found several low ones, they were ranked by three DFT steps each, in a film of 4 cation planes whose middle was held as in the bulk. The whole stack's atoms and its third cell vector were then relaxed in r²SCAN+rVV10, with PET-MAD proposing the steps. Every other method is a single point on that structure. A barrier is the distance from the Fermi level to the film's band edge, extrapolated to its outermost cations along the straight line of the electrostatic potential at its middle's atoms, whose slope is the field. In a polar (001) fluorite that line is fitted with a tail from each face, which falls to 31% a plane, so its field is the one that the middle would have without the faces' distortions. r²SCAN+rVV10's edges are those of a crystal that repeats the film's middle, on a Γ-centred mesh and without spin–orbit coupling. Each other method's edges are those, moved by its difference from r²SCAN+rVV10 in the bulk. r²SCAN+rVV10, PBEsol, LDA and RPBE, whose gaps are too small, are each self-consistent in the whole stack. The values with HSE06's edges keep r²SCAN+rVV10's potential and Fermi level in the stack. The polarisation is the Berry phase of the crystal that repeats the middle, and the displacement field adds the electrons' response to the film's field, by PBEsol's optical permittivity. A layer's offset is null where it lacks a fifth or more of the bulk's anions. A contact is a pair within 1.2 times the sum of its covalent radii, and isn't a bond where anions lie between two metals.", "known_errors": "These ideal interfaces miss our marks against measured ones, which are rough, oxidised and full of defects. Our 52 barriers with HSE06's edges are a mean of 0.6 eV (28%) off, counting three that we couldn't calculate as wholly wrong, and their changes between electrodes 0.47 eV (94%), with 71% of signs right. In GaN the Fermi level always came out too near the valence band, by up to 1.2 eV. In our own tests, HSE06 in the whole stack differed from its edges alone by a mean of 0.15 eV, and by up to 0.7 (25%). An electrode twice as thick moved two stacks' barriers by up to 0.07 eV (3%), and Quantum ESPRESSO matched VASP's PBEsol barriers to a mean of 0.01 eV (under 1%). The barriers' changes on switching also miss our mark. Eight are a mean of 0.7 eV (130%) from measured ones, which is worse than guessing no change. SrRuO₃'s screening length on BaTiO₃ is 2.1 and 3.4 times two measured ones. An electrode twice as thick moved two stacks' changes by 0.05 eV (14 and 10%). Faces of nearly the same energy can have very different barriers, and the search can miss a lower one. Between HfO₂, Hf₀.₅Zr₀.₅O₂ and ZrO₂ on one electrode, beyond the usual shift between those films, 30% of the barriers differed by over 0.25 eV (14% of their mean), and the worst by 2.5 eV, which can reverse the change on switching. So such a difference may come from the face that was found, and not from the film or electrode.", "doubts": ["The electrode is strained by up to 6.5%."], "the_film's_bulk": {"lattice": "stress-free", "atoms_in_its_cell": 12, "that_cell's_r²SCAN+rVV10_edges_A": [5.269, 5.059, 5.081], "angles_deg": [90.0, 90.0, 90.0], "gaps_eV": {"r²SCAN+rVV10": 4.39, "PBEsol": 3.83, "LDA": 3.79, "RPBE": 3.93, "TASK": 5.1, "HSE06": 5.53}, "the_polar_phase's_r²SCAN+rVV10_polarisation_across_the_film_uC_per_cm2": 31.7, "its_PBEsol_optical_permittivity": 5.53}, "the_electrodes": {"crystal": "rock-salt VN", "face": "N-ended VN(111)", "r²SCAN+rVV10_bulk_a_b_c_A": [4.097, 4.097, 4.097], "principal_strains_to_fit_the_film_percent": [-4.0, -6.5], "atomic_planes": 9, "atoms_in_its_first_plane": {"N": 7}}, "on_switching": {"about": "The downward state is the upward one inverted. Each polarity has its own lowest interfaces, so these include any change in their bonding or registry, which a real electrode may not follow. The effective screening length is ε₀ times the barrier's change over the displacement field's, and is negative where that bonding outweighs the imperfect screening.", "either_electrode": {"electron_barrier_with_the_polarisation_pointing_away_less_towards_it_eV": {"the_methods_agree_in_sign": "yes", "r²SCAN+rVV10_with_spin": -0.39}}}, "polarised_upwards": {"outcome": "It stays polar, with 110% of the bulk's polarisation across its middle.", "between_the_outermost_cation_planes_A": 14.81, "barriers_at_the_bottom_and_top_eV": {"HSE06's edges on r²SCAN+rVV10's line-up": {"for_electrons": [1.53, 1.89], "for_holes": [4.01, 3.65]}, "r²SCAN+rVV10": {"for_electrons": [1.12, 1.48], "for_holes": [3.29, 2.93]}, "PBEsol": {"for_electrons": [0.91, 1.24], "for_holes": [2.92, 2.6]}, "LDA": {"for_electrons": [0.9, 1.22], "for_holes": [2.9, 2.58]}, "RPBE": {"for_electrons": [0.94, 1.29], "for_holes": [3.0, 2.65]}, "PBEsol_on_a_finer_k-mesh": {"for_electrons": [0.91, 1.24], "for_holes": [2.93, 2.6]}, "r²SCAN+rVV10_with_spin": {"for_electrons": [1.12, 1.51], "for_holes": [3.28, 2.9]}}, "r²SCAN+rVV10_in_the_middle": {"upward_polarisation_of_its_structure_at_no_field_uC_per_cm2": 34.9, "upward_displacement_field_uC_per_cm2": 36.1, "strain_across_the_film_percent": -0.1}, "r²SCAN+rVV10_cation_planes_from_the_bottom": {"height_A": [0.0, 2.95, 5.92, 8.88, 11.83, 14.81], "cations'_offset_above_their_layer's_anions_A": [0.17, 0.18, 0.19, 0.19, 0.18, 0.1], "that_offset_in_the_bulk_A": [0.17, 0.17, 0.17, 0.17, 0.17, 0.17], "states_at_the_Fermi_level_per_eV_and_cation": [0.0076, 0.00039, 2.7e-05, 0.00011, 0.0016, 0.04], "cations'_mean_Bader_charge_e": [2.65, 2.68, 2.68, 2.68, 2.68, 2.59]}, "r²SCAN+rVV10_interfaces": {"bottom": {"outermost_cations_to_the_electrode's_first_plane_A": 3.63, "that_plane's_buckling_A": 0.67, "outermost_non-metals'_heights_beyond_those_cations_A": {"O": [0.62, 0.88, 0.94, 1.2]}, "contacts_from_the_film_to_the_electrode": [{"pair": "O–V", "per_nm2": 4.4, "shortest_and_mean_A": [1.82, 1.88]}, {"pair": "Zr–V", "per_nm2": 10.9, "shortest_and_mean_A": [3.34, 3.52]}], "Bader_charge_of_the_electrode's_nearer_half_e_per_nm2": 1.03, "outermost_non-metals'_mean_Bader_charges_e": {"O": -1.29}, "search": "PET-MAD relaxed 192 structures, and DFT tried 4. In J/m² over the chosen one they had 0.04, 0.00, 0.08, 0.12 in r²SCAN+rVV10, roughly, and -0.01, 0.00, 0.14, 0.14 on PET-MAD."}, "top": {"outermost_cations_to_the_electrode's_first_plane_A": 3.1, "that_plane's_buckling_A": 2.86, "outermost_non-metals'_heights_beyond_those_cations_A": {"O": [-0.02, 0.81, 0.82, 1.55]}, "contacts_from_the_film_to_the_electrode": [{"pair": "O–V", "per_nm2": 4.4, "shortest_and_mean_A": [1.75, 1.83]}, {"pair": "Zr–N", "per_nm2": 6.6, "shortest_and_mean_A": [2.19, 2.25]}, {"pair": "Zr–V", "per_nm2": 13.1, "shortest_and_mean_A": [3.02, 3.29]}], "Bader_charge_of_the_electrode's_nearer_half_e_per_nm2": -1.45, "outermost_non-metals'_mean_Bader_charges_e": {"O": -1.27}, "search": "PET-MAD relaxed 192 structures, and DFT tried 2. In J/m² over the chosen one they had 0.00, 0.35 in r²SCAN+rVV10, roughly, and 0.00, 0.26 on PET-MAD."}}, "r²SCAN+rVV10_structure": {"formula": "O48Zr24N35V28", "cell_A": [[-3.504, 6.256, 0.0], [-7.305, 0.0, 0.0], [-1.872, -1.955, 31.578]], "only_these_atoms_are_printed": "those from 0.7 Å inside the outermost cations' planes to 3.7 Å outside", "atoms_x_y_z_A": "N -5.07 4.44 -3.63; N -3.05 2.61 -3.56; N -3.47 0.02 -3.56; N -9.77 5.49 -3.18; V -8.01 5.03 -2.98; V -3.59 4.12 -2.87; O -7.94 4.64 -1.20; O -3.50 4.21 -0.94; O -1.20 1.63 -0.88; O -5.62 1.26 -0.62; Zr -0.14 0.12 -0.22; O -5.61 5.34 -0.16; Zr -3.93 0.06 0.05; Zr -5.26 3.25 0.08; Zr -9.03 3.27 0.09; O -3.50 2.08 0.54; O -5.11 5.58 14.13; Zr -6.78 4.42 14.72; Zr -1.11 1.35 14.76; Zr -3.35 4.28 14.78; O -8.67 3.61 14.78; Zr -5.01 1.41 14.97; N -6.78 0.15 15.58; O -2.98 1.83 15.62; O -5.14 3.49 15.63; O -7.26 5.70 16.36; V -2.83 0.71 17.15; V -10.72 6.14 17.37; N -3.19 4.48 18.00; N -1.54 0.12 18.29; N -3.70 1.75 18.31; N -8.33 2.84 18.36; N -6.23 0.88 18.37; N -5.79 3.62 18.44"}}, "notes_on_the_results": {"doubts": ["In this stack, the bottom electrode's plane 2, counted from the film, rearranged, with atoms 0.8 Å (rms) from its crystal's sites.", "In this stack, the top electrode's planes 1 and 2, counted from the film, rearranged, with atoms up to 1.4 Å (rms) from its crystal's sites."]}, "run_times": ["r²SCAN+rVV10 relaxation of the film's bulk crystal in VASP (12 atoms): 715 s on 32 vCPUs (AMD EPYC).", "r²SCAN+rVV10, PBEsol, LDA, RPBE, TASK band edges of the film's bulk crystal in VASP (12 atoms): 106 s on 32 vCPUs (AMD EPYC).", "HSE06 band edges of the film's bulk crystal in VASP (12 atoms): 2,530 s on 32 vCPUs (AMD EPYC).", "r²SCAN+rVV10 Berry phases and PBEsol optical permittivity of the film's bulk crystal in VASP (12 atoms): 964 s on 32 vCPUs (AMD EPYC).", "r²SCAN+rVV10 relaxation of an electrode's bulk crystal in VASP (8 atoms): 736 s on 16 vCPUs (AMD EPYC).", "search for an interface's structure with the learned potential PET-MAD, 2 runs (99 atoms): 382 to 532 s each on 32 vCPUs (Intel Xeon).", "first relaxation of a capacitor with the learned potential PET-MAD, 6 runs (111 to 135 atoms): 21 to 58 s each on 8 vCPUs (AMD EPYC).", "r²SCAN+rVV10 relaxation of a capacitor in VASP, with steps from PET-MAD, 7 runs (111 to 135 atoms): 2,455 to 5,009 s each on 32 vCPUs (AMD EPYC, Intel Xeon).", "r²SCAN+rVV10 single point of a capacitor in VASP, with Bader charges by critic2 (135 atoms): 1,483 s on 32 vCPUs (AMD EPYC).", "PBEsol, LDA, RPBE single points of a capacitor in VASP (135 atoms): 1,620 s on 32 vCPUs (AMD EPYC).", "PBEsol single point of a capacitor in VASP (135 atoms): 1,244 s on 32 vCPUs (AMD EPYC).", "r²SCAN+rVV10 single point of a capacitor with spin in VASP (135 atoms): 5,480 s on 32 vCPUs (Intel Xeon).", "single points of a capacitor in VASP, with no result: 1,662 s on 32 vCPUs (AMD EPYC).", "r²SCAN+rVV10 band edges and Berry phase of a crystal that repeats the film's middle in VASP (12 atoms): 97 s on 32 vCPUs (Intel Xeon)."]}